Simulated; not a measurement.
{"formula": "Y2ScSn2", "space_group": "P4/mbm", "property": "plasma frequency and Fermi velocity", "method": {"name": "r²SCAN", "program": "The DFT code and BoltzTraP2 26.3.1", "known_error": "In our tests on 28 metals, its plasma frequencies missed the measured ones by 13% in the median and were mostly too high, most of all in the magnets Fe and FeSn, at 1.7 and 2.6 times the measured."}, "notes": ["BoltzTraP2 interpolated the bands from 90 irreducible k-points. The sums over the Fermi surface are at 300 K, without spin–orbit coupling. The plasma frequency is Drude's, unscreened. All electrons are taken to have one mean free path λ, which isn't calculated. Correlations that make electrons heavier are left out.", "These are the figures of the magnetic order that is given, and can change much with that order."], "caution": "The crystal's structure or ground state is in some doubt; see the notes after the results.", "structure": {"cell": {"a": 7.75, "c": 4.481}, "sites": [["Y", "4g", 0.1709, 0.6709, 0], ["Sc", "2b", 0, 0, 0.5], ["Sn", "4h", 0.3653, 0.8653, 0.5]], "relaxed_in": "r²SCAN", "starting_structure": "a calculated one from the Alexandria database"}, "values": {"plasma_frequency_eV": 2.62, "rms_fermi_velocity_1e5_m_per_s": 3.05, "resistivity_times_mean_free_path_1e-16_ohm_m2": 23.9, "lowest_plasma_frequency_eV": 1.69, "highest_plasma_frequency_eV": 2.98, "resistivity_times_mean_free_path_along_best_axis_1e-16_ohm_m2": 18.8, "resistivity_times_mean_free_path_along_worst_axis_1e-16_ohm_m2": 52.8, "spin_polarisation_of_current_percent": 9}, "ground_state": {"method": "r²SCAN", "program": "dft", "energy_above_hull_meV_per_atom": 61, "magnetic_order": "ferromagnetic", "kind_of_order_is_decided_in_this_method": false}, "notes_on_the_results": {"notes": ["The plasma frequency is 2.98 eV in the ab plane and 1.69 along c, with a root mean square of 2.62.", "The resistivity times λ is 18.8 × 10⁻¹⁶ Ω m² in the ab plane and 52.8 along c, with a harmonic mean of 23.9.", "The mean plasma frequency is 1.94 eV for the majority spin and 1.77 eV for the minority spin, which add in squares. In these sums the two spins have 0.33 and 0.43 states per eV and atom, with root-mean-square velocities of 3.42 and 2.74 × 10⁵ m/s. With one relaxation time, the current's spin polarisation is 9%, in favour of the majority spin.", "The remaining notes are on the crystal's structure and ground state.", "The magnetic order is undecided, since the lowest states are too close to rank with confidence. DFT often gives a metal weak moments that the real one lacks, so this one's may not be real."]}, "run_times": {"this_property": ["r²SCAN single point with band energies, 3 runs (10 atoms, 350 k-points, spin-polarised): from 18 s (bands at 40 k-points) to 40 s (bands at 320 k-points) on 16 vCPUs (AMD EPYC), summing to 82 s.", "BoltzTraP2, band interpolation and Boltzmann transport, 2 runs (10 atoms): 3 s (14 bands, 40 irreducible k-points) and 4 s (16 bands, 90 irreducible k-points) on 4 vCPUs (AMD EPYC).", "Together these used 22 vCPU-minutes."]}}